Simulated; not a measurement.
{"material": "amorphous Sb₃₂Te₆₂Se₆", "family": "selector and phase-change alloys", "design": {"base": "Te", "second": "Se", "second_percent": 6, "third": "Sb", "third_percent": 32, "fourth": null, "fourth_percent": 0}, "nominal_atomic_percent": {"Sb": 32.0, "Se": 6.0, "Te": 62.0}, "method": "One cell of this glass, which learned potentials quenched from the melt and DFT then relaxed. One cell's values scatter about the glass's. The melts were cooled under a load, which was chosen to bring six trial glasses near their measured densities. So fast a quench leaves more disorder than a real glass has, and the composition may really crystallise or unmix. The cells were relaxed in r²SCAN+rVV10 at one k-point, without spin, first by VASP and then more tightly by our DFT code, which moved this cell's atoms by up to 0.85 Å. The density, the neighbours, the spectrum and HSE06's levels are our DFT code's, of the cells as it left them. The moduli, the formation energy and any dielectric constant are VASP's, of the cells as VASP had left them. A cell counts as relaxed if no force is over 0.15 eV/Å. A learned potential proposes how the ions follow a strain or a field, and directions in which it slides are pinned. That can leave one cell's modulus a fifth too high. The moduli are Voigt's averages, an upper bound. Neighbours are counted within 0.4 Å of the sum of their covalent radii but not across four-membered rings, and their means are over the atoms. The mean bond length averages each kind of bond's median. The formation energy is from the elements' crystals and molecules, whose runs had their own cutoff and k-meshes, with no correction. The electrons' responses are plain r²SCAN's. The spectrum is our DFT code's, of independent electrons on a 2×2×2 mesh, with the empty bands raised by HSE06's shift. Tauc's line is fitted where α is 100,000 to 400,000 per cm. The index is at 1550 nm, from that spectrum alone. The index leaves out the defects' absorption, below the Tauc gap or under 0.25 eV in r²SCAN. From that cut up to the foot of the range of Tauc's fit, or to 0.2 eV above the cut if that is higher, ε₂ is capped by a curve of Tauc's form, (1 − cut/E)², which is scaled to meet the spectrum there, so that ε₂ falls to zero with no step. That shape is a choice. The cut, and the share of ε₂ that the cap keeps, are the whole glass's. A nearly gapless cell's index can be a fifth from the others'. In plain r²SCAN this cell's gap is 0.77 eV at Γ, but 0.49 eV on the spectrum's mesh, so a gap at Γ overstates its band gap.", "check_against_measurements": {"summary": "Against measurements on chalcogenide films and glasses, this method's mean error, and its root-mean-square error in a change, were: density 3% low and 4% (32 cases, and 1 with no value); Young's modulus 14% low and 20% (32 cases); index 7% high and 11% (18 cases); dielectric constant κ 4% high and 24% (8 cases, and 2 with no value); Tauc gap 22% low and 29% (27 cases). Over amorphous materials of all sorts, they were 1% high and 2% for 50 bond lengths, and 1% high and 13% for 53 coordination numbers. Between like materials the Tauc gap did no better than predicting no change. There were too few cases to judge dielectric constant κ. No formation energy or thermal conductivity was compared. The check didn't have the cap on the spectrum, or our DFT code's relaxation, spectra and levels, so the errors with those are untested.", "properties": {"density": {"bar": "met", "least_change_taken_as_resolved": "10%"}, "Young's modulus": {"bar": "missed, with an error in a change of 20%, against a bar of 13% and 44% for predicting no change", "least_change_taken_as_resolved": "22%"}, "refractive index": {"bar": "missed, with an error in a change of 11%, against a bar of 3.5% and 22% for predicting no change", "least_change_taken_as_resolved": "13%"}, "mean bond length": {"bar": "missed, with an error in a change of 2.7% among films, against a bar of 2% and 22% for predicting no change", "least_change_taken_as_resolved": "4%"}, "mean coordination number": {"bar": "missed, with an error in a change of 13% (15% among films), against a bar of 10% and 69% for predicting no change", "least_change_taken_as_resolved": "17%"}}, "failed": {"Tauc gap, between like materials": "an error in a change of 29%, against a bar of 9% and 24% for predicting no change"}}, "atoms_in_the_cell": {"Sb": 32, "Se": 6, "Te": 62}, "density_g_per_cm3": 5.767, "youngs_modulus_gpa": null, "mean_coordination": 2.52, "mean_bond_length_angstrom": 2.842, "formation_energy_ev_per_atom": -0.0, "refractive_index": 4.58, "tauc_gap_ev": 0.764, "bulk_modulus_gpa": null, "shear_modulus_gpa": null, "hse06_gap_between_levels_at_gamma_ev": 1.039, "failures": ["It gave no response to a field. The electrons didn't reach self-consistency."], "structure_from_the_learned_potential": {"cubic_cell_side_angstrom": 14.967, "positions_angstrom": {"Sb": [[7.441, 7.617, 13.26], [5.78, 0.916, 7.301], [3.457, 13.27, 14.7], [14.804, 6.331, 1.424], [12.376, 11.688, 0.835], [10.692, 5.162, 0.411], [9.757, 10.413, 12.032], [4.376, 5.84, 10.859], [7.672, 4.019, 3.4], [4.63, 12.272, 5.858], [11.832, 12.982, 9.946], [2.177, 2.126, 14.287], [2.423, 14.823, 3.765], [10.933, 5.747, 4.084], [8.197, 6.875, 9.339], [8.373, 13.149, 14.766], [0.71, 10.966, 4.883], [5.775, 13.594, 10.014], [12.053, 7.393, 7.504], [1.125, 10.08, 0.282], [1.908, 4.744, 7.876], [4.762, 5.895, 5.471], [14.86, 3.276, 4.093], [10.43, 1.326, 7.499], [3.872, 5.952, 0.112], [14.768, 1.623, 7.845], [7.233, 10.395, 2.367], [13.218, 3.148, 12.159], [0.562, 10.309, 9.233], [13.197, 14.678, 4.316], [0.378, 13.28, 12.445], [11.345, 14.964, 13.392]], "Se": [[12.892, 1.979, 5.63], [7.054, 13.596, 7.752], [14.748, 1.143, 2.605], [11.728, 3.816, 2.565], [7.401, 9.437, 11.382], [14.264, 4.187, 8.056]], "Te": [[9.166, 1.403, 10.11], [12.556, 11.148, 3.629], [10.768, 7.621, 1.972], [10.751, 5.814, 10.534], [11.176, 13.617, 6.766], [8.945, 10.566, 7.925], [1.746, 7.195, 9.519], [1.996, 11.0, 12.431], [4.078, 0.722, 1.174], [2.649, 10.284, 6.99], [4.912, 3.655, 3.736], [1.8, 4.213, 1.789], [6.395, 1.413, 10.544], [1.438, 7.104, 14.144], [11.236, 9.956, 9.508], [5.21, 0.022, 4.647], [3.442, 14.432, 8.421], [1.264, 8.556, 2.934], [13.644, 9.179, 11.365], [2.03, 1.881, 9.928], [12.549, 12.134, 12.639], [7.025, 13.26, 2.311], [1.965, 6.251, 5.478], [8.317, 1.607, 5.564], [8.291, 1.51, 2.256], [8.115, 4.648, 7.558], [12.446, 0.963, 10.025], [3.157, 12.014, 3.383], [10.951, 14.356, 1.159], [6.395, 10.141, 5.161], [4.617, 10.249, 9.296], [9.214, 8.071, 6.739], [13.992, 6.699, 10.138], [13.208, 5.414, 13.999], [9.871, 10.783, 4.239], [13.67, 10.199, 7.084], [4.175, 7.868, 2.674], [9.28, 10.479, 0.067], [4.35, 3.605, 13.28], [7.104, 7.255, 2.661], [1.003, 3.799, 11.834], [13.305, 6.941, 4.997], [7.241, 5.19, 0.756], [0.455, 13.74, 5.876], [1.952, 2.291, 5.855], [7.555, 1.933, 14.574], [5.057, 4.278, 7.845], [7.144, 5.242, 11.642], [10.332, 7.297, 13.007], [13.504, 9.007, 0.023], [11.046, 4.615, 7.659], [5.789, 12.063, 13.597], [5.202, 7.613, 8.618], [2.99, 14.892, 12.41], [13.764, 1.226, 14.105], [4.366, 7.907, 12.8], [9.965, 2.711, 13.448], [9.141, 13.479, 4.637], [0.064, 12.773, 1.078], [14.941, 13.116, 9.571], [9.011, 13.034, 11.159], [4.953, 9.982, 0.596]]}}, "structure_relaxed_by_dft": {"cubic_cell_side_angstrom": 15.236, "positions_angstrom": {"Sb": [[6.999, 8.2, 13.616], [5.991, 0.841, 7.176], [3.76, 13.446, 14.787], [14.935, 6.506, 1.371], [13.024, 12.226, 0.83], [10.845, 5.068, 0.523], [9.494, 10.562, 12.083], [4.265, 5.74, 11.055], [7.475, 4.278, 3.269], [4.816, 12.206, 5.699], [11.963, 13.337, 10.268], [2.104, 2.106, 14.176], [2.885, 14.863, 3.391], [11.045, 5.628, 4.218], [8.208, 6.738, 9.871], [9.108, 13.245, 0.339], [0.244, 11.228, 5.316], [5.573, 13.825, 10.047], [11.85, 7.375, 7.712], [1.383, 10.608, 0.183], [1.987, 5.079, 7.644], [4.512, 6.707, 4.682], [15.098, 3.393, 3.99], [10.906, 1.29, 7.637], [3.681, 6.13, 15.141], [15.218, 1.647, 7.837], [8.763, 10.308, 3.263], [13.513, 3.39, 12.337], [0.489, 10.577, 9.59], [13.487, 15.011, 4.437], [0.259, 13.566, 12.716], [11.517, 0.159, 13.596]], "Se": [[12.946, 1.972, 5.721], [7.106, 13.842, 7.947], [14.806, 1.194, 2.658], [12.04, 3.872, 2.525], [7.217, 9.49, 11.359], [14.873, 4.154, 8.468]], "Te": [[9.028, 1.242, 10.282], [13.109, 10.914, 3.627], [10.86, 7.549, 2.204], [10.639, 6.329, 11.383], [11.605, 13.829, 7.247], [8.596, 10.218, 7.722], [1.648, 7.272, 9.532], [1.943, 11.272, 12.681], [4.36, 0.544, 1.063], [3.007, 10.359, 6.95], [4.709, 4.005, 3.836], [1.463, 4.291, 1.736], [6.287, 1.166, 11.022], [1.206, 7.256, 14.333], [10.784, 10.212, 9.613], [5.472, 0.238, 4.471], [3.472, 14.721, 8.254], [1.046, 8.545, 3.025], [13.884, 9.351, 11.428], [2.128, 1.463, 9.832], [12.721, 12.373, 13.044], [7.743, 12.957, 2.846], [1.682, 6.808, 5.152], [8.762, 1.333, 5.662], [8.409, 1.752, 2.368], [8.651, 4.267, 8.416], [12.467, 0.908, 10.449], [3.443, 12.088, 3.235], [11.218, 14.876, 1.235], [6.555, 9.997, 5.253], [4.553, 10.224, 9.261], [9.148, 7.697, 6.574], [14.171, 6.855, 10.21], [13.128, 5.639, 14.107], [10.798, 11.002, 5.282], [13.894, 10.277, 7.422], [4.135, 8.238, 2.323], [10.455, 10.751, 0.685], [4.391, 3.622, 13.624], [6.986, 7.678, 2.054], [1.057, 3.665, 11.974], [13.313, 6.848, 5.369], [7.131, 5.23, 0.65], [0.509, 14.007, 5.878], [1.905, 2.371, 5.809], [7.748, 1.841, 14.919], [4.54, 4.15, 8.559], [6.96, 5.209, 11.879], [10.396, 8.205, 13.414], [13.998, 9.595, 0.137], [11.402, 4.551, 8.12], [6.233, 12.741, 13.557], [4.93, 7.382, 8.712], [3.014, 15.066, 12.556], [13.915, 1.466, 14.336], [4.201, 8.143, 13.089], [10.086, 2.753, 13.755], [9.601, 13.77, 5.102], [0.624, 13.307, 0.862], [15.222, 13.343, 9.846], [9.243, 13.83, 11.281], [6.595, 10.597, 0.029]]}}, "structure_as_vasp_had_left_it": {"cubic_cell_side_angstrom": 15.198, "positions_angstrom": {"Sb": [[7.053, 8.006, 13.613], [5.935, 0.849, 7.197], [3.77, 13.355, 14.758], [14.835, 6.552, 1.377], [12.995, 12.21, 0.874], [10.766, 5.226, 0.407], [9.497, 10.524, 11.985], [4.378, 5.632, 11.039], [7.369, 4.158, 3.352], [4.732, 12.218, 5.744], [12.038, 13.233, 10.193], [2.222, 2.068, 14.249], [2.815, 14.815, 3.389], [10.805, 5.942, 4.06], [8.171, 6.826, 9.808], [9.044, 13.536, 0.165], [0.333, 11.168, 5.354], [5.57, 13.764, 10.078], [11.73, 7.355, 7.758], [1.361, 10.498, 0.253], [2.005, 4.858, 7.756], [4.377, 6.462, 4.816], [15.015, 3.352, 4.155], [10.802, 1.237, 7.759], [3.609, 6.042, 0.139], [15.13, 1.61, 7.956], [8.749, 10.363, 2.892], [13.589, 3.401, 12.218], [0.545, 10.48, 9.526], [13.521, 14.925, 4.404], [0.344, 13.499, 12.71], [11.581, 0.157, 13.594]], "Se": [[13.043, 1.896, 5.766], [7.106, 13.835, 7.967], [14.795, 1.241, 2.658], [11.78, 4.047, 2.513], [7.202, 9.384, 11.389], [14.652, 4.158, 8.283]], "Te": [[9.075, 1.187, 10.365], [13.125, 10.857, 3.582], [10.937, 7.812, 1.986], [10.633, 6.316, 11.268], [11.467, 13.782, 7.175], [8.421, 10.342, 7.524], [1.735, 7.201, 9.551], [2.007, 11.184, 12.695], [4.351, 0.534, 1.065], [2.978, 10.21, 6.934], [4.554, 3.868, 3.634], [1.401, 4.316, 1.722], [6.302, 1.179, 11.013], [1.261, 7.319, 14.372], [10.721, 10.248, 9.497], [5.426, 0.068, 4.536], [3.45, 14.723, 8.351], [0.962, 8.507, 3.135], [13.938, 9.247, 11.414], [2.215, 1.696, 9.902], [12.727, 12.379, 12.985], [7.7, 13.071, 2.644], [1.593, 6.529, 5.433], [8.665, 1.356, 5.67], [8.354, 1.691, 2.378], [8.587, 4.198, 8.671], [12.524, 0.895, 10.312], [3.423, 12.044, 3.235], [11.307, 14.917, 1.244], [6.534, 10.095, 5.149], [4.417, 10.357, 9.312], [9.045, 7.761, 6.613], [14.196, 6.775, 10.163], [13.161, 5.603, 14.011], [10.725, 11.017, 5.052], [13.831, 10.284, 7.418], [3.857, 8.155, 2.571], [10.318, 10.908, 0.442], [4.466, 3.65, 13.725], [6.841, 7.618, 2.284], [1.181, 3.766, 12.034], [13.167, 6.808, 5.369], [7.184, 5.281, 0.777], [0.579, 13.959, 5.889], [1.899, 2.285, 5.892], [7.786, 1.831, 14.863], [4.958, 4.448, 8.17], [7.081, 5.163, 11.859], [10.509, 8.201, 13.296], [13.908, 9.581, 0.049], [11.011, 4.61, 7.334], [6.293, 12.495, 13.675], [4.99, 7.366, 8.711], [3.093, 15.037, 12.52], [14.022, 1.431, 14.177], [4.261, 7.912, 13.027], [10.144, 2.806, 13.778], [9.539, 13.803, 4.946], [0.604, 13.275, 0.898], [0.051, 13.278, 9.83], [9.272, 13.713, 11.257], [6.446, 10.287, 0.203]]}}, "notes_on_the_results": {"why_null": "Values of youngs_modulus_gpa, bulk_modulus_gpa and shear_modulus_gpa that aren't known to be sound are left out."}, "run_times": ["melt and quench on a learned NEP in LAMMPS, and an anneal on PET-MAD-S 1.6, 6 runs (100 atoms): 766 to 1,105 s each on 4 vCPUs (AMD EPYC, Intel Xeon).", "r²SCAN+rVV10 relaxation in our DFT code, 6 runs (100 atoms): 135 to 804 s each on 8 vCPUs (AMD EPYC, Intel Xeon).", "r²SCAN optical spectrum and HSE06 levels in our DFT code, 6 runs (100 atoms): 134 to 193 s each on 16 vCPUs (AMD EPYC)."]}